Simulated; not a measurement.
{"film": "amorphous In–Ga–Zn oxide (In:Ga:Zn = 5:1:3)", "defect": "one added H", "series": "Added H atoms in amorphous In–Ga–Zn oxide (In:Ga:Zn = 5:1:3), from site to site", "method": "Plane-wave PAW DFT in our DFT code, at the one k-point (¼, ¼, ¼) and at the film's own fixed lattice. r²SCAN found the structures, with the middle of a smooth cutoff at 330 eV in the searches and then at 540 eV. HSE06, DD-PBE0 and HISS are single points at those structures, at 510 eV. DD-PBE0 has 1/ε∞ = 0.255 of exact exchange, by the film's calculated ε∞, and HISS is a double range-separated hybrid. An even number of electrons was relaxed without spin, and then tested for a lower magnetic state in r²SCAN, but in the hybrids only at saddles with a narrow gap. \"HSE06, relaxed\" is no single point, but has each structure converged again in HSE06. At each charge DFT relaxed starting structures about the site, and for a full shell that stayed there a learned potential proposed more. The lowest form at the site was taken, which needn't be the lowest in the cell. Where hops were searched, it then settled, step by step, into any lower minimum that it reaches with its electrons kept, either over less than 0.2 eV or, if that minimum is no hop away, by a way no higher than its lowest hop. Values are for the settled form unless they say otherwise. H was searched throughout one sphere, of radius 3.5 Å about an O, so its forms lie at different places. At +1 it's a hydroxyl. At −1 it was searched as H⁻ on metal, and separately as a hydroxyl beside two electrons that metals trap within 4.2 Å of the H, and a level takes the lower of those in each method unless it says otherwise. That second search mostly began by drawing two metals together as the O between them made way. It had no learned potential, hops or settling, so how fast its form arises is unknown, and charge 0 wasn't started from it. A formation energy has the Fermi level at the conduction edge, counts O from ½O₂ and H from ½H₂ at rest, and has Kumagai and Oba's correction for a charge's images. A level (q/q′) is the Fermi level at which those charges tie. Levels are counted from the same method's conduction edge in the perfect cell, with its atoms at rest, so a negative one is in the gap and a positive one in the band. That edge is at Γ, from a 2×2×2 mesh. Electrons that spread over more than a quarter of the atoms are the band's, and give no value. Atoms' shares and charges, lengths and harmonic wavenumbers are r²SCAN's. A free energy adds the ideal gas and three modes for each atom that comes or goes, and no other change in the film's vibrations or edges. To see whether the glass itself had relaxed, each full shell's form was undone, with any missing O put back in the best of up to 25 holes. A form one hop away wasn't, and may include such a gain. It's the end of one of the lowest few hops, and others may end lower. In, Ga and Zn count as bonded to O within 2.65, 2.35 and 2.5 Å, and to H within 2.45, 2.2 and 2.25. A bond to O is broken or made if it passes that by 0.15 Å on both sides. Coordinates are in Å from the O, the vacant site, the H or the middle of two H.", "film's_making": "The film is modelled by 6 cubic, periodic and stoichiometric cells of 168 atoms, with no surface and no hydrogen of their own. A learned potential cooled each from a melt, at 10 K/ps from 1,900 to 700 K, at no pressure. 2 more of this film's cells were dropped for beginning to crystallise. r²SCAN relaxed the cells to zero pressure, though a cube keeps a shear stress of about 1 GPa, and aged them: it put a vacancy (neutral, and +2) or a proton at each O, or a hydride beside each metal atom, relaxed, undid that and relaxed again, and kept any form that was over 0.04 eV lower with no O–O or metal–metal bond. A wider search can still find lower ones. A sputtered or ALD film isn't made so, and its structure may differ.", "known_errors": "At 34 sites r²SCAN's search was repeated with twice the effort and another seed. Of their 60 forms, 49 kept their energy within 0.05 eV. Seven came out lower, by up to 0.4 eV (about 30% of r²SCAN's gap), and four higher, by up to 0.75. Forms in five compositions were relaxed again in cells eight times as large, in r²SCAN at the lower cutoff and with no new search. Some bare vacancies then gave their electrons to the band, and fell by 0.4 to 1.5 eV (30% of r²SCAN's gap or more), so the small cell can hold forms that a film wouldn't. They were all three neutral ones whose filled level lay within 0.3 eV of the conduction edge, three of 13 from there to 0.7, and seven of nine at +1 within 0.6, but none of 13 deeper forms. With electrons kept at the defect, 39 levels moved by 0.05 eV (root mean square; 4% of that gap), and 81 formation energies by 0.06, but 20 others, in which more than five atoms move over 0.5 Å, by 0.18 (15%). At the same structures, 16 r²SCAN levels differed in VASP by 0.04 eV, and 40 formation energies by 0.07 (root mean squares; 3 and 5% of the gap). From each method's conduction edge, 29 levels lay on average 0.57 eV higher in r²SCAN than in the RPA with G₀W₀'s edge, and 0.40 higher in HSE06 (19 and 14% of G₀W₀'s gap). DD-PBE0's and HISS's differed from the RPA's by 2 and 5% of it (root mean squares), though their gaps are 17% wider. Those tests were made before the hydroxyl was searched at −1. With about twice the starts its energy stayed within 0.05 eV at 17 of 24 sites, fell at six, by up to 0.3 eV (about 25% of r²SCAN's gap), and rose at one, by 0.4. A site then also starts from the whole cell's other minima, which lowered about one in eight, by a median of 0.3 eV and up to 1.2. Others may be missed by as much. In cells eight times as large, 20 forms with two electrons trapped beside one H were relaxed again too. Five of the nine whose filled level lay over r²SCAN's conduction edge or within 0.3 eV of it gave them to the band, but none of 11 deeper ones. With their electrons kept, their levels moved by 0.05 eV (root mean square; 3% of r²SCAN's gap). With the hydroxyl, 13 r²SCAN levels differed in VASP by 0.02 eV (2% of the gap), and 11 lay on average 0.57 eV over the RPA's, HSE06's 0.36 over, DD-PBE0's 0.04 under and HISS's 0.06 over (19, 12, 1 and 2% of G₀W₀'s gap). The correction for images puts its whole charge at the H, which by a model of two point charges lowers its level by about 0.02 eV.", "lab_check": "We found no measured thermodynamic level or formation energy of this defect in an amorphous film, so those and their trends with composition are unchecked. r²SCAN and HSE06 make H a shallow donor in crystalline ZnO, In₂O₃ and β-Ga₂O₃, as H or muonium is observed to be, while DD-PBE0 and HISS put its (+1/−1) level 0.3 eV under β-Ga₂O₃'s conduction edge. In dense amorphous InGaZnO₄ each method makes the lowest H⁺ stabler than the lowest H⁻ up to the conduction edge, in all eight cells, and in HSE06 no neutral atom was stable at any of 58 sites, as measured carriers and muons imply. A hydroxyl beside two trapped electrons, which was searched after that check, is stabler than the cell's lowest H⁺ at the edge in one of them in DD-PBE0 and HISS, and in none in r²SCAN or HSE06. With no bar set, H⁻'s filled level there (at the 50 or so sites where it stood out from the valence band) was on average 27% shallower in HSE06 than a measured state that grows with H but may be OH's, and 3 to 6% deeper in HISS and DD-PBE0. Five of hydrogen's harmonic wavenumbers in crystalline ZnO and In₂O₃ were 5.3% from measured ones in r²SCAN (root mean square, with the stretches' anharmonicity taken out), which just misses our bar of 5%. HSE06's gap of amorphous InGaZnO₄ is 21% under measured ones, and DD-PBE0's and HISS's are 8 to 9% over.", "cell": {"atoms": "In40 Ga8 Zn24 O96", "side_Å": 13.02, "film's_density_g/cm³": 6.31}, "site": "cell 4, site 84, an O that was chosen at random, apart from its cell's others", "cell's_gap_eV": {"r²SCAN": 1.19, "HSE06": 2.26, "DD-PBE0": 3.0, "HISS": 3.17, "HSE06, relaxed": 2.32}, "calculated_static_permittivity_in_the_correction": 14.3, "charges": [{"charge": "+1", "starting_structures": "60, of which 21 went to another place or bonding", "hydrogen_is": "a hydroxyl", "hydrogen": [{"nearest_O_Å": 0.984, "next_O_Å": 1.91, "between_those_O_Å": 2.64, "nearest_O's_metals": "In at 2.18 Å (6 O), In at 2.19 Å (6 O), In at 2.27 Å (5 O)", "Bader_charge_e": 0.6}], "from_the_chosen_site_Å": 3.37, "film's_change": {"furthest_move": "O by 0.36 Å"}, "atoms_within_3.5_Å_xyz": "H 0.00 0.00 0.00; O 0.21 0.53 0.80; O 1.18 -0.64 -1.35; O -0.41 -2.19 0.44; In 2.13 0.86 -0.36; In 0.54 -1.16 2.16; In -1.73 1.25 1.48; Ga -2.02 -1.63 -0.32; O -2.74 0.09 0.03; In 1.73 -2.59 -0.66; O -1.70 -1.56 -2.21; O 2.42 -1.84 1.23; O -1.81 -0.61 2.72; In 0.28 -1.39 -3.06; O 1.66 2.75 -1.03; O -1.43 2.13 -2.31; O -1.27 3.19 0.50", "H's_wavenumbers_cm⁻¹": [3394, 1040, 882], "formation_energy_eV": {"r²SCAN": -0.63, "HSE06": -0.46, "DD-PBE0": -0.14, "HISS": -0.1, "HSE06, relaxed": -0.43}, "of_which_the_images'_correction_in_r²SCAN_eV": 0.1, "a_lower_form_one_hop_away": {"hop": "the proton moves to another O", "barrier_in_r²SCAN_eV": 0.24, "formation_energy_eV": {"r²SCAN": -0.75, "HSE06": -0.58, "DD-PBE0": -0.26, "HISS": -0.23, "HSE06, relaxed": -0.55}}, "to_add_for_a_free_energy_eV": {"for its H, against 0.05 bar of H₂": {"100 °C": 0.45, "250 °C": 0.57}}}, {"charge": "0", "searched_without": "any start from the hydroxyl beside trapped electrons, which with one electron may be a form too, and the lowest", "starting_structures": "2, of which 2 gave electrons to the conduction band", "no_form": "r²SCAN found none here, and the hybrids weren't tried."}, {"charge": "−1", "searched_as": "H⁻ on metal", "starting_structures": "45, of which 8 went to another place or bonding and 8 gave electrons to the conduction band", "hydrogen_is": "H on metal", "hydrogen": [{"nearest_O_Å": 2.491, "its_metals": "Zn at 1.63 Å (3 O), Zn at 1.66 Å (3 O)", "Bader_charge_e": -0.44}], "from_the_chosen_site_Å": 2.85, "film's_change": {"furthest_move": "O by 0.81 Å", "move_over_0.5_Å": "1 O and 1 Zn", "bonds_broken": "1 In–O and 3 Zn–O", "bonds_made": "1 In–O"}, "atoms_within_3.5_Å_xyz": "H 0.00 0.00 0.00; Zn -0.98 0.13 -1.29; Zn 0.32 -0.77 1.44; O 2.07 0.48 -1.30; O -1.12 0.42 2.28; O -1.86 1.82 -0.74; O 0.84 -2.42 -0.99; O 2.24 -0.38 1.67; O 0.65 2.68 0.80; Zn -1.04 -2.73 -0.28; In 2.47 1.54 0.40; O -2.27 -1.38 -1.28; O -0.92 -2.31 1.60; Ga 2.24 -1.33 -1.42; In -1.41 2.29 1.30; O -0.15 0.15 -3.10; Zn 1.14 1.55 -2.64", "H's_wavenumbers_cm⁻¹": [1843, 808, 631], "highest_filled_Kohn–Sham_level_with_over_8%_on_H,_where_near_or_over_the_valence_edge_eV": {"r²SCAN": -0.77, "HSE06": -1.72, "DD-PBE0": -2.45, "HISS": -2.53, "HSE06, relaxed": -1.78}, "formation_energy_eV": {"r²SCAN": 1.29, "HSE06": 1.12, "DD-PBE0": 0.78, "HISS": 0.64, "HSE06, relaxed": 1.07}, "of_which_the_images'_correction_in_r²SCAN_eV": 0.08, "to_add_for_a_free_energy_eV": {"for its H, against 0.05 bar of H₂": {"100 °C": 0.32}}}, {"charge": "−1", "searched_as": "a hydroxyl beside two trapped electrons", "starting_structures": "97, of which 54 gave electrons to the conduction band, 5 trapped their charge elsewhere in the film and 5 went to another place or bonding", "hydrogen_is": "a hydroxyl", "hydrogen": [{"nearest_O_Å": 0.975, "next_O_Å": 2.58, "between_those_O_Å": 2.95, "nearest_O's_metals": "Zn at 1.96 Å (4 O), In at 2.10 Å (5 O)", "Bader_charge_e": 0.55}], "trapped_electrons": {"of_the_highest_filled_level": "Zn with 3 O has 18% (and gains 0.50 e), In with 4 O has 17% (and gains 0.62 e)", "closest_of_those_metals": "Zn–In at 2.64 Å, against 2.96 in the perfect film"}, "from_the_chosen_site_Å": 3.22, "film's_change": {"furthest_move": "O by 1.53 Å", "move_over_0.5_Å": "5 O, 5 Zn and 1 In", "bonds_broken": "5 In–O and 10 Zn–O", "bonds_made": "1 In–O and 8 Zn–O"}, "atoms_within_3.5_Å_xyz": "H 0.00 0.00 0.00; O 0.81 -0.04 0.54; Zn -2.32 0.04 0.41; Zn 2.35 -0.18 -0.67; In 0.60 1.56 1.89; O -1.49 1.62 1.34; O -1.69 -0.81 2.09; In -0.25 -2.21 1.82; O 0.56 -2.93 0.06; O -0.88 2.67 -1.11; O -0.87 -0.53 -3.06; In -2.43 -1.48 -1.75; In -1.47 1.48 -2.66; O 2.20 -1.50 -2.10; O 1.13 3.21 0.66", "H's_wavenumbers_cm⁻¹": [3525, 905, 645], "trapped_electrons'_Kohn–Sham_level_eV": {"r²SCAN": -0.12, "HSE06": -0.64, "DD-PBE0": -1.32, "HISS": -1.1, "HSE06, relaxed": -0.7}, "formation_energy_eV": {"r²SCAN": 1.18, "HSE06": 0.82, "DD-PBE0": 0.5, "HISS": 0.4, "HSE06, relaxed": 0.76}, "of_which_the_images'_correction_in_r²SCAN_eV": 0.08, "relaxed_at_+1,_in_r²SCAN_at_the_lower_cutoff": {"over_the_form_given_at_+1_eV": 0.06, "film's_furthest_atom_from_its_first_place_Å": 2.07}}], "level_(+1/−1)_from_the_conduction_edge_eV": {"r²SCAN": 0.9, "HSE06": 0.64, "DD-PBE0": 0.32, "HISS": 0.25, "HSE06, relaxed": 0.6}, "that_level_with_each_form_at_−1_eV": {"searched as H⁻ on metal": {"r²SCAN": 0.96, "HSE06": 0.79, "DD-PBE0": 0.46, "HISS": 0.37, "HSE06, relaxed": 0.75}, "searched as a hydroxyl beside two trapped electrons": {"r²SCAN": 0.9, "HSE06": 0.64, "DD-PBE0": 0.32, "HISS": 0.25, "HSE06, relaxed": 0.6}}, "that_level_with_the_lower_forms_one_hop_away_eV": {"r²SCAN": 0.96, "HSE06": 0.7, "DD-PBE0": 0.38, "HISS": 0.31, "HSE06, relaxed": 0.66}, "stable_charge_at_the_conduction_edge,_before_any_hop": {"r²SCAN": "+1", "HSE06": "+1", "DD-PBE0": "+1", "HISS": "+1", "HSE06, relaxed": "+1"}, "those_methods_agree_on_it": true, "notes": ["In the second form at −1, in r²SCAN, the highest filled level lies over the conduction edge or within 0.3 eV of it, so in a larger cell the band may take its electrons.", "In the second form at −1, the film doesn't go back once the defect is undone, but in r²SCAN stays 0.36 eV over where it began."], "note_on_the_runs": "A run of rough relaxations has up to four, with the time of all and the steps of the longest.", "run_times": ["rough r²SCAN relaxations of a search, in our DFT code, 32 runs (168 to 169 atoms): 42 to 551 s each on 8 vCPUs (AMD EPYC).", "relaxations with a learned potential, and not DFT, 2 runs (169 atoms): 6 to 10 s each on one shared H100.", "r²SCAN relaxation and single point, in our DFT code, 5 runs (168 to 169 atoms): 179 to 420 s each on 8 vCPUs (AMD EPYC, Intel Xeon).", "single points in HSE06, DD-PBE0, HISS, with the search for lower states, in our DFT code, 3 runs (168 to 169 atoms): 37 to 44 s each on one H200.", "HSE06 relaxation and single point, in our DFT code, 2 runs (168 to 169 atoms): 25 s each on one H200.", "r²SCAN force constants by finite differences, in our DFT code, 3 runs (169 atoms): 183 to 740 s each on 8 vCPUs (AMD EPYC, Intel Xeon).", "HSE06 relaxation and single point, in our DFT code (169 atoms): 22 s on one H100.", "the molecule H₂ in each method, in our DFT code (2 atoms): 44 s on one H200.", "rough r²SCAN relaxations of a search, in our DFT code, 27 runs (168 to 169 atoms): 109 to 2,997 s each on 4 vCPUs (AMD EPYC, Intel Xeon).", "single points in HSE06, DD-PBE0, HISS, with the search for lower states, in our DFT code (169 atoms): 945 s on 16 vCPUs (Intel Xeon).", "HSE06 relaxation and single point, in our DFT code (169 atoms): 467 s on 16 vCPUs (AMD EPYC).", "rough r²SCAN relaxations of a search, in our DFT code (168 atoms): 12 s on one H200.", "r²SCAN relaxation and single point, in our DFT code (168 atoms): 15 s on one H200.", "single points in r²SCAN, HSE06, DD-PBE0, HISS, with the search for lower states, in our DFT code (168 atoms): 146 s on one H200.", "single points in HSE06, with the search for lower states, in our DFT code (168 atoms): 41 s on one H200."]}